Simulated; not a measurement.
{"formula": "Cs2LiNp3O12", "space_group": "R-3m", "property": "relaxed structure and formation energy", "method": {"name": "r²SCAN", "program": "dft", "known_error": "On compounds of Pa to Cm in our tests, with or without rVV10, it missed over 50 measured formation enthalpies by 0.07 to 0.08 eV per atom and 147 volumes by 2.2% on average."}, "notes": ["A learned potential took the relaxation's first steps, and DFT finished it. No distortion of lower symmetry was looked for, except any that an order of spins or orbitals brings, so the crystal may be unstable against one.", "The values with spin–orbit coupling rest on a further run, with no atom moved. All the others leave it out. With Pa to Cm we haven't tested the coupling's effect on the formation energy against measurement, and it can differ much between functionals and between programs.", "The hull is built from a list of measured and predicted phases of these elements, in the same method. Most of those were relaxed by a learned potential and then loosely by DFT, which in a few left the potential's cell as it was.", "In our tests the cohesive energies of Th to Cm missed by up to 1 eV per atom.", "A label such as O1 counts that element's sites, in the structure's order.", "The formation energy is relative to bcc Cs, bcc Li, α-Np and O₂ molecules.", "Our list of phases has no other structure of this formula, so none was compared.", "Neptunium has no stable isotope, so this crystal is radioactive.", "Where empty 5f levels set the gap, that in r²SCAN can be far narrower than a hybrid functional's, and we haven't tested it against measurement.", "With spin–orbit coupling a gap in r²SCAN is usually too narrow, so it needn't be nearer the real one than the gap without."], "values": {"formation_energy_eV_per_atom": -2.612, "energy_above_hull_meV_per_atom": 18, "cohesive_energy_eV_per_atom": 5.4, "band_gap_eV": 1.14, "gap_is_direct": true, "least_direct_gap_eV": 1.14, "density_g_per_cm3": 6.22, "volume_Å3_per_atom": 17.45, "magnetic_order": "none", "formation_energy_with_spin_orbit_eV_per_atom": -2.667, "band_gap_with_spin_orbit_eV": 0.75, "least_direct_gap_with_spin_orbit_eV": 0.75, "dimensions_of_bonding": 3, "is_polar": false, "nearest_neighbours_Å": {"Np–O": 1.81, "Li–O": 2.11, "Cs–O": 3.28}, "neighbours": {"Cs": "12 O at 3.28 to 3.82 Å [6 more O at 4.01 Å]", "Li": "6 O at 2.11 Å [LiO₆ octahedron]", "Np": "6 O (2 at 1.81 and 4 at 2.12 Å, the nearest two 180° apart) [NpO₆ octahedron, uneven bonds]", "O1": "2 Np at 2.12 Å (137° apart) and 3 Cs (1 at 3.28, 1 at 3.66 and 1 at 3.82 Å)", "O2": "1 Np at 1.81 Å, 1 Li at 2.11 Å and 1 Cs at 3.41 Å"}, "shortest_distances_of_other_pairs_Å": {"Li–Np": 3.69, "Np–Np": 3.95}, "lowest_mixture_of_other_formulas": [{"formula": "CsNpO4", "space_group": "P2_1/c", "share_of_atoms": 0.667, "formation_energy_eV_per_atom": -2.639, "structure_is_by_analogy": true}, {"formula": "Li2NpO4", "space_group": "Pnma", "share_of_atoms": 0.194, "formation_energy_eV_per_atom": -2.779, "structure_is_by_analogy": true}, {"formula": "NpO3", "space_group": "I4/mcm", "share_of_atoms": 0.111, "formation_energy_eV_per_atom": -2.971, "structure_is_by_analogy": true}, {"formula": "O2", "space_group": "C2/m", "share_of_atoms": 0.028, "formation_energy_eV_per_atom": -0.028, "structure_is_from": "the Materials Project"}], "energy_above_that_mixture_meV_per_atom": 18}, "structure": {"cell": {"a": 7.902, "c": 17.429}, "sites": [["Cs", "6c", 0, 0, 0.3764], ["Li", "3a", 0, 0, 0], ["Np", "9d", 0.5, 0, 0.5], ["O", "18h", 0.1291, 0.8709, 0.1922], ["O", "18h", 0.1279, 0.8721, 0.9327]], "relaxed_in": "r²SCAN", "before_relaxation": {"source": "a calculated one from the Alexandria database", "space_group": "R-3m", "cell": {"a": 7.965, "c": 17.931}, "sites": [["Cs", "6c", 0, 0, 0.3761], ["Li", "3a", 0, 0, 0], ["Np", "9d", 0.5, 0, 0.5], ["O", "18h", 0.1287, 0.8713, 0.1897], ["O", "18h", 0.1302, 0.8698, 0.9325]]}}, "notes_on_the_results": {"notes": ["Through its 6 O, Li shares corners with 6 Np. Through its 6 O, Np shares corners with 2 Li and 4 Np (Np–O–Np 137°). That count leaves out Cs.", "The relaxed crystal is itself among the listed phases, one from Alexandria.", "No moments survive from a start with parallel spins.", "The band gap is direct, at Γ."]}, "run_times": {"relaxation_and_ground_state": ["The learned potential PET-OMat, first guess at the structure, which DFT may not use (18 atoms): 8 s on 4 vCPUs (AMD EPYC).", "r²SCAN single point, 3 runs (18 atoms): from 14 s (3×3×3 k-mesh) to 72 s (5×5×5 k-mesh) on 4 vCPUs, summing to 1.9 min.", "r²SCAN single point (18 atoms, 3×3×3 k-mesh, spin-polarised): 21 s on 16 vCPUs (AMD EPYC).", "r²SCAN relaxation (18 atoms, 3×3×3 k-mesh, 7 steps): 41 s on 4 vCPUs (AMD EPYC).", "r²SCAN single point with band energies (18 atoms, 3×3×3 k-mesh, bands at 49 k-points): 8 s on 16 vCPUs (AMD EPYC).", "r²SCAN single point with band energies (18 atoms, 3×3×3 k-mesh, bands at 4 k-points): 10 s on 4 vCPUs (AMD EPYC).", "r²SCAN+SOC single point with band energies, 2 runs (18 atoms, 3×3×3 k-mesh): 36 s (bands at 10 k-points) and 4.1 min (with a search for the band edges over many further k-points) on 16 vCPUs.", "Together these used 95 vCPU-minutes."]}}